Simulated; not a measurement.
{"fragment": "HCOO", "formula": "CHO2", "covered_by": "I*, 6 in the cell, or 5.4 a nm²", "face": "Mo(321)", "about": "Part of a network of reactions for the thermal atomic layer deposition of Mo on itself. The slab was cut from the crystal at rev-vdW-DF2's lattice (a = 3.149 Å), and is 8.2 Å thick, with its lowest 45% of atoms held. It has narrow (110) terraces, between close-packed steps. In rev-vdW-DF2's tests of this slab with Cl, CO and an adatom, a finer k-mesh than the energies' moved an energy of adsorption by up to 0.02 eV (0.9%), a wider cell (where the site was the same) by 0.010 eV (0.5%), and more held layers by 0.007 eV (0.4%), where the percentages are of those energies' mean size.", "method": "Plane-wave PAW DFT in our DFT code. rev-vdW-DF2 made the structures and vibrations, from starts that learned potentials proposed, and r²SCAN+rVV10, optB88-vdW and RPBE are single points on those structures. optB88-vdW is close kin to rev-vdW-DF2, so their agreement shows little. RPBE has no dispersion, so it binds large fragments too weakly, to the slab and to each other. A star marks what is adsorbed. Energies are electronic, with no zero-point energy unless they say so. PET-MAD ran with D3 dispersion. The slab is Mo66, with its lowest 30 atoms held, in a cell of 1.11 nm² by 25 Å, with a dipole correction. Its k-mesh is 2×2 shifted for structures and 3×3 for energies, which are extrapolated from a Gaussian smearing of 0.2 eV. Each energy had a search for lower electronic states. rev-vdW-DF2's also tested for a magnet, and the other methods have spin only where it found one. In a bond or a structure the slab's atoms are marked (s) and the layer's (l), and z is from the slab's highest atom under the layer alone. Atoms count as bonded within 1.22 times the sum of their covalent radii plus 0.1 Å, and hollows of different stacking aren't told apart. Wavenumbers are with the slab held still, so by the reduced mass the stretch of a bond to one of its atoms is too low, by up to about half where that atom is much the lighter. The layer is held still too, so the stretch of a heavy atom's bond to one of its light atoms can be several times too low. The layer's copies are spectators, and whatever the equation names is added to them. Every structure has that same count, which stay whole on the slab but are arranged anew, and its energy is taken against the layer alone, as its own search arranged it, which needn't be the lowest way. What is added can squeeze the spectators into the rest of a small cell, which can cost more than on a wide face at this coverage. Only a metal atom that is added, bare or in a complex, may bond to spectators, and not if one of its ligands is their like. Any other bond to one counts as another species, and so as another step. Whether such a layer would form, or last at a process's temperature, isn't tested here.", "the_layer_alone_in_rev-vdW-DF2": {"copies_by_their_bonds": {"I to 3 Mo": 3, "I to 2 Mo": 3}}, "known_errors": ["Against 9 binding energies of H, O and small molecules on Ru, Rh and Ir, derived from measurements, the mean absolute error was 0.33 eV (29% of the mean size) in rev-vdW-DF2, 0.49 (43%) in r²SCAN+rVV10, 0.33 (29%) in optB88-vdW and 0.29 (25%) in RPBE. In rev-vdW-DF2, all of them were too strong. RPBE's error is mostly that of NH₃ and two alkanes, which it binds too weakly or not at all. In rev-vdW-DF2, 7 differences between them of over 0.2 eV (0.61 on average) were 25% off, and 100% had the right sign. So rev-vdW-DF2 missed our pass mark (0.2 eV and 25%, with differences under 50% off and 85% right in sign). Trends between faces are barely tested. No measured case had a halogen, a precursor or a large ligand, or was on Mo or a compound.", "That check is of clean faces. Among spectators only two values were checked, water's binding among O on Ru and CO's barrier to burning among O on Rh (with 0.44 of a layer, against the measured 0.5), and the mean absolute error was 0.18 eV (20% of the mean size) in rev-vdW-DF2, 0.33 (37%) in r²SCAN+rVV10, 0.18 (21%) in optB88-vdW and 0.27 (30%) in RPBE. These are too few for a pass.", "A lower arrangement may exist. A fragment that is no step's reactant has seldom had such a start.", "Of 161 random states and tops on covered faces, a search twice as long from another seed found one lower by over 0.1 eV for 29 (18%), by 1.12 eV at most, and only a higher one for 25. It found one for 1 of the 2 that had none.", "In 14 random cases with no spin in the narrower cells, VASP's r²SCAN+rVV10 gave the saddles' heights over their two ends within 0.008 eV of this program's on average (1.0% of their mean size), and 0.04 eV at worst."], "search": "The learned potential PET-MAD relaxed 68 starts, and then 32 changes to the lowest. Another learned potential relaxed the lowest again. DFT relaxed 3 of the proposed structures.", "reaction": "2 H2O(g) + CH4(g) → HCOO* + 3.5 H2(g)", "its_energy_eV": {"covered": {"rev-vdW-DF2": 0.75, "r²SCAN+rVV10": 0.87, "optB88-vdW": 0.68, "RPBE": 1.96, "range": "1.28 eV, 120% of their mean size (0.19 eV without RPBE)", "signs": "agree"}, "clean": {"rev-vdW-DF2": -0.43, "r²SCAN+rVV10": -0.39, "optB88-vdW": -0.59, "RPBE": 0.28}}, "rise_from_the_clean_face_eV": {"rev-vdW-DF2": 1.18, "r²SCAN+rVV10": 1.26, "optB88-vdW": 1.27, "RPBE": 1.68, "range": "0.50 eV, 37% of their mean size (0.09 eV without RPBE)", "signs": "agree"}, "in_rev-vdW-DF2": {"bonded": "O to 1 Mo (×2)", "bonded_on_the_clean_face": "O to 1 Mo (×2)", "bonds_to_the_slab_Å": {"O1–Mo(s)": [2.1], "O4–Mo(s)": [2.14]}, "own_bonds_Å": {"O1–C2": 1.27, "C2–H3": 1.1, "C2–O4": 1.26}, "bader_charge_e": -0.72, "bader_charges_e": {"O1": -1.19, "C2": 1.56, "H3": 0.08, "O4": -1.18}, "work_function_eV": {"the_layer_alone": 4.39, "with_it": 4.22}, "wavenumbers_cm-1": "107 126 153 289 321 334 725 954 1298 1325 1490 2973", "to_the_nearest_spectators_Å": ["O4–I(l) 3.38", "O1–I(l) 3.73", "C2–I(l) 3.73"], "structure_Å": "O1 0.00 0.00 2.08; C2 -0.98 0.56 2.67; H3 -1.09 0.38 3.75; O4 -1.82 1.32 2.11; Mo(s) 0.46 -0.10 0.04; Mo(s) -1.64 1.99 0.09; I(l) 0.68 3.42 1.28; I(l) 3.55 0.67 1.16; I(l) -2.86 -2.30 1.21"}, "run_times": ["a search for a fragment's layers with the learned potential PET-MAD (78 atoms): 1,413 s on 16 vCPUs (AMD EPYC).", "anneals by molecular dynamics, and relaxations with a learned potential, and not DFT (72 atoms): 88 s on one shared H100.", "relaxations with a learned potential, and not DFT, 2 runs (72 to 76 atoms): 1 s each on one shared H100.", "rev-vdW-DF2 relaxation of a slab in our DFT code, 8 runs (72 to 76 atoms): 96 to 274 s each on 16 vCPUs (AMD EPYC, Intel Xeon).", "rev-vdW-DF2 single point on a slab in our DFT code, with a search for lower electronic states, 3 runs (72 to 76 atoms): 29 to 505 s each on 16 vCPUs (AMD EPYC).", "a search for a fragment's poses with the learned potential PET-MAD (70 atoms): 503 s on 16 vCPUs (AMD EPYC).", "a search for a fragment's poses among spectators with the learned potential PET-MAD (76 atoms): 232 s on 16 vCPUs (Intel Xeon).", "r²SCAN+rVV10 single point on a slab in our DFT code, with a search for lower electronic states, 2 runs (72 to 76 atoms): 171 to 238 s each on 16 vCPUs (AMD EPYC).", "optB88-vdW single point on a slab in our DFT code, with a search for lower electronic states, 2 runs (72 to 76 atoms): 90 to 96 s each on 16 vCPUs (AMD EPYC, Intel Xeon).", "RPBE single point on a slab in our DFT code, with a search for lower electronic states, 2 runs (72 to 76 atoms): 70 to 100 s each on 16 vCPUs (AMD EPYC, Intel Xeon).", "rev-vdW-DF2 force constants of an adsorbate by finite differences in our DFT code (76 atoms): 471 s on 16 vCPUs (AMD EPYC)."]}